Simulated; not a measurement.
{"formula": "PbCrF4", "space_group": "I4/mcm", "property": "relaxed structure and formation energy", "method": {"name": "r²SCAN+U (U = 1 eV on Cr)", "program": "dft", "known_error": "On oxides and halides with a U in our tests, it missed measured formation enthalpies by 0.03 eV per atom and volumes by 1% on average. Its competing phases and elements may have used any of our builds. Put on one zero, their energies agreed within 0.13 meV per atom in nine of ten, but about one magnetic run in fifty ended in another state."}, "notes": ["A learned potential took the relaxation's first steps, and DFT finished it. No distortion of lower symmetry was looked for, except any that an order of spins or orbitals brings, so the crystal may be unstable against one.", "The values with spin–orbit coupling rest on a further run, with no atom moved and the spins started along c. All the others leave it out. In our tests on four compounds of Pb, formation energies lay 0.12 eV per atom below measured enthalpies on average without the coupling, and 0.03 below with it.", "The hull is built from a list of measured and predicted phases of these elements, in the same method. Most of those were relaxed by a learned potential and then loosely by DFT, which in a few left the potential's cell as it was.", "The energies of the metals with a U, and of O₂, F₂ and Cl₂, each have a shift that is fitted to measured formation enthalpies.", "In our tests on fluorides of Cr and Co, the method favoured the metal's higher valence by about 0.2 eV per metal atom, which bears on the energy above the hull.", "The formation energy is relative to fcc Pb, Cr's fitted energy and F₂'s fitted energy.", "Our list of phases has no other structure of this formula, so none was compared.", "In our tests on five chlorides and bromides, the gap in r²SCAN with a U was up to 1.5 eV too narrow. We have tested no fluoride, whose gap may be several eV too narrow.", "With spin–orbit coupling a gap in r²SCAN+U is usually too narrow, so it needn't be nearer the real one than the gap without.", "r²SCAN+U can choose the wrong magnetic order, or give one to a crystal that really has none."], "caution": "Some of these results are doubtful; see the notes after them.", "structure": {"cell": {"a": 5.755, "c": 11.054}, "sites": [["Pb", "4a", 0, 0, 0.25], ["Cr", "4d", 0, 0.5, 0], ["F", "16l", 0.1746, 0.6746, 0.1235]], "relaxed_in": "r²SCAN+U (U = 1 eV on Cr)", "before_relaxation": {"source": "a calculated one from the Alexandria database", "space_group": "C2/c", "cell": {"a": 12.615, "b": 5.797, "c": 5.823, "beta": 116.65}, "sites": [["Pb", "4e", 0, 0.2484, 0.25], ["Cr", "4c", 0.25, 0.25, 0], ["F", "8f", 0.1222, 0.4264, 0.0423], ["F", "8f", 0.1319, 0.0699, 0.6953]]}}, "values": {"formation_energy_eV_per_atom": -2.649, "energy_above_hull_meV_per_atom": 38, "band_gap_eV": 2.26, "gap_is_direct": false, "least_direct_gap_eV": 2.56, "density_g_per_cm3": 6.08, "volume_Å3_per_atom": 15.25, "magnetic_order": "ferromagnetic", "kind_of_order_is_decided_in_this_method": false, "net_moment_μB_per_formula_unit": 4.0, "formation_energy_with_spin_orbit_eV_per_atom": -2.583, "band_gap_with_spin_orbit_eV": 2.04, "dimensions_of_bonding": 3, "is_polar": false, "nearest_neighbours_Å": {"Cr–F": 1.97, "Pb–F": 2.54}, "neighbours": {"Pb": "8 F at 2.54 Å [PbF₈ square antiprism]", "Cr": "4 F at 1.97 Å [CrF₄ square]", "F": "1 Cr at 1.97 Å and 2 Pb at 2.54 Å"}, "shortest_distances_of_other_pairs_Å": {"Pb–Cr": 3.99}, "lowest_mixture_of_other_formulas": [{"formula": "CrF3", "space_group": "R-3c", "share_of_atoms": 0.467, "formation_energy_eV_per_atom": -3.044, "structure_is_from": "the Materials Project"}, {"formula": "Pb5Cr3F19", "space_group": "I4cm", "share_of_atoms": 0.45, "formation_energy_eV_per_atom": -2.813}, {"formula": "Pb", "share_of_atoms": 0.083}], "energy_above_that_mixture_meV_per_atom": 38}, "notes_on_the_results": {"notes": ["The crystal's relaxation began in space group C2/c with 12 atoms in the primitive cell, and ended within 0.03 Å of the higher symmetry of space group I4/mcm.", "Through its 8 F, Pb shares edges with 4 Pb, and corners with 8 Cr. Through its 4 F, Cr shares corners with 8 Pb.", "The magnetic order is undecided, since the lowest states are too close to rank with confidence.", "The gap depends on the order: in r²SCAN+U and on the same k-points, another state, with opposed spins and no net moment, has a gap that is 0.14 eV wider.", "Occupations of the d shells' natural orbitals, out of 1 for each spin, with U = 1 eV on Cr: Cr, majority 0.99 × 2, 0.98, 0.93, 0.19 and minority 0.14, 0.06, 0.04, 0.03 × 2.", "The electrons with a U may settle in several states, and this is the lowest that a search found in this cell.", "The band gap runs from the top of the valence bands at the zone-boundary point k = (0, 0, 1) in the majority spin to the bottom of the conduction bands at the zone-boundary point k = (0, 0, 1) in the other. The least direct gap within one spin lies at the zone-boundary point k = (0, 0, 1). Here k is in the reciprocal axes of the conventional cell."]}, "run_times": {"relaxation_and_ground_state": ["The learned potential PET-OMat, first guess at the structure, which DFT may not use (12 atoms): 11 s on 4 vCPUs (Intel Xeon).", "r²SCAN+U single point, 12 runs (spin-polarised): from 6 s (12 atoms, 32 k-points, light settings) to 32 s (24 atoms, 25 k-points, light settings) on 4 vCPUs, summing to 3.0 min.", "r²SCAN+U single point (48 atoms, 8 k-points, spin-polarised, light settings): 18 s on 16 vCPUs (Intel Xeon).", "r²SCAN+U search for the lowest filling of the orbitals, 2 runs (12 atoms, 16 k-points, spin-polarised, light settings): 7 to 20 s each on 4 vCPUs.", "r²SCAN+U relaxation, 10 runs (spin-polarised): from 16 s (12 atoms, 200 k-points, 2 steps) to 88 s (48 atoms, 12 k-points, 7 steps) on 16 vCPUs, summing to 6.7 min.", "r²SCAN+U single point with band energies, 2 runs (12 atoms, 240 k-points, spin-polarised): 17 s (bands at 86 k-points) and 25 s (bands at 29 k-points) on 16 vCPUs.", "r²SCAN+U single point with band energies (12 atoms, 32 k-points, bands at 13 k-points, spin-polarised): 9 s on 4 vCPUs (AMD EPYC).", "r²SCAN+U+SOC single point with band energies, 2 runs (12 atoms, 32 k-points): 13 s (bands at 13 k-points) and 20 s (with a search for the band edges over many further k-points) on 16 vCPUs (Intel Xeon).", "Together these used 2.4 vCPU-hours."]}}